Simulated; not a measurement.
{"formula": "Mg4Ga2Bi", "space_group": "I-4m2", "property": "orbital make-up of the electronic states", "method": {"name": "r²SCAN, with Löwdin's projections of the states", "program": "our DFT code", "known_error": "In our tests on 61 crystals, our DFT code and VASP agreed within 0.05 eV on a centre and 1 point on a share nine times in ten, but another choice of orbitals often changes a share by 10 to 60% of itself, and typically moves a centre by 0.1 eV, or by 0.3 for an early metal's d and 0.7 for a metal's p."}, "notes": ["Our DFT code projects the states on free atoms' orbitals, made orthogonal by Löwdin's method, and our own script averages over energy, so counts and shares are approximate.", "A shell's centre is the mean energy of the middle 80% of its filled states, over all its element's atoms, and its marks are the means around their 10% and 90% points. Its count includes its share of the bonds, so a formally empty shell has one too.", "Energies are from the Fermi level, and states are counted down to −17 eV. A shell may have gaps between its marks, so its centre is a mean and needn't be a level. Weight in a distant band can pull a mark far out, and the centre too.", "Densities of states are of both spins, and are converged to about 5%, except beside narrow peaks and in dips. Those at the Fermi level are averaged over about 0.1 eV, so beside a steep edge they take in its tail.", "These states are calculated without spin–orbit coupling, which would split Bi 6p."], "caution": "Some of these results are doubtful; see the notes after them.", "values": {"filled_shells": {"Ga 4s": {"electrons_per_atom": 1.7, "centre_eV": -6.04, "lower_mark_eV": -8.6, "upper_mark_eV": -1.6}, "Ga 4p": {"electrons_per_atom": 3.1, "centre_eV": -2.72, "lower_mark_eV": -6.3, "upper_mark_eV": -0.6}, "Bi 6s": {"electrons_per_atom": 1.9, "centre_eV": -11.31, "lower_mark_eV": -11.9, "upper_mark_eV": -6.4}, "Bi 6p": {"electrons_per_atom": 4.4, "centre_eV": -2.96, "lower_mark_eV": -5.4, "upper_mark_eV": -1.1}}, "states_at_the_fermi_level_per_eV_per_atom": 0.23, "mean_states_per_eV_per_atom_in_ranges_from_the_fermi_level": {"−1.5 to 0 eV": 0.33, "−0.3 to 0 eV": 0.23, "0 to 0.3 eV": 0.32, "0 to 1.5 eV": 0.35}, "shares_at_the_fermi_level_percent": {"Ga 4p": 41, "Bi 6p": 8, "Ga 4s": 6, "Bi 6s": 2, "the rest": 43}, "states_at_the_fermi_level_per_eV_per_atom_of_its_element": {"Ga 4s": 0.049, "Ga 4p": 0.33, "Bi 6s": 0.026, "Bi 6p": 0.13}}, "structure": {"cell": {"a": 6.564, "c": 14.941}, "sites": [["Mg", "16j", 0.2463, 0.2504, 0.8587], ["Ga", "2a", 0, 0, 0], ["Ga", "2c", 0, 0.5, 0.25], ["Ga", "4e", 0, 0, 0.2525], ["Bi", "4f", 0, 0.5, 0.5064]], "relaxed_in": "r²SCAN", "starting_structure": "a calculated one from the Alexandria database"}, "ground_state": {"method": "r²SCAN", "program": "our DFT code", "energy_above_hull_meV_per_atom": 111, "magnetic_order": "none"}, "notes_on_the_results": {"notes": ["Within 1.5 eV of the Fermi level the density of states, per eV and atom and averaged over about 0.1 eV, is highest (0.44) at the lower end of that range. Within 1.5 eV of the Fermi level it is lowest (0.19) at −0.10 eV.", "The rest of the states lies in shells that aren't named, such as most elements' outer s, or in no orbital, as between the atoms. At the Fermi level it is so large that the named shells are a poor description. Most metals' empty p shells aren't projected on, so their neighbours' counts and shares take in part of that weight."]}, "run_times": {"this_property": ["Our DFT code, r²SCAN single point with density of states (14 atoms, 6×6×6 k-mesh, 11×11×11 k-mesh for the density of states): 50 s on 16 vCPUs (AMD EPYC)."]}}